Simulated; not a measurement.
{"formula": "CaSnO3", "space_group": "Pnma", "property": "the elastic constants, and the bulk, shear and Young's moduli, in a hybrid", "method": {"name": "small strains in a hybrid, starting from the crystal as relaxed in r²SCAN0", "program": "dft", "run_in": "r²SCAN0", "as_run": ["The DFT code strained the relaxed crystal in r²SCAN0. Its stresses are corrected for a coarse k-mesh by runs of r²SCAN."], "in_general": "The crystal is strained slightly along each independent direction, in the hybrid that relaxed it and its own magnetic order. Each cell's atoms are relaxed on a coarse k-mesh, and r²SCAN's change of stress on a fine one corrects for that, except in a magnetic or correlated insulator, or where a strain nearly closes r²SCAN's gap. The moduli are Hill's means at 0 K. The DFT code relaxes the crystal and each strained cell's atoms, and gives the stresses. Our own scripts combine them and fit the constants."}, "notes": ["The DFT code strained the relaxed crystal in r²SCAN0. Its stresses are corrected for a coarse k-mesh by runs of r²SCAN."], "values": {"bulk_modulus_in_GPa": 182, "shear_modulus_in_GPa": 97, "Young's_modulus_in_GPa": 248}, "structure": {"cell": {"a": 5.638, "b": 7.841, "c": 5.481}, "sites": [["Ca", "4c", 0.0516, 0.25, 0.4866], ["Sn", "4a", 0, 0, 0], ["O", "4c", 0.4636, 0.25, 0.6005], ["O", "8d", 0.2023, 0.5527, 0.6992]], "relaxed_in": "r²SCAN0", "starting_structure": "a measured one from the Crystallography Open Database"}, "notes_on_the_results": {"notes": ["Elastic constants in GPa (atoms relaxed under strains of about 1%, x along a and y in the plane of a and b): C₁₁ = 329, C₁₂ = 112, C₁₃ = 132, C₂₂ = 312, C₂₃ = 110, C₃₃ = 290, C₄₄ = 89.2, C₅₅ = 99.2, C₆₆ = 108.", "A polycrystal, by Hill's mean: bulk modulus 182 GPa, shear modulus 97.4 GPa, Young's modulus 248 GPa, Poisson's ratio 0.27.", "Held at r²SCAN0's lattice and not its own, and with its atoms relaxed, r²SCAN gives a bulk modulus of 182 GPa and a shear modulus of 92.0 GPa."]}, "run_times": {"this_calculation": ["r²SCAN relaxation in a fixed cell for the elastic constants, 7 runs (20 atoms, 90 k-points): from 9 s (4 steps) to 31 s (5 steps) on 16 vCPUs, summing to 98 s.", "r²SCAN0 relaxation in a fixed cell for the elastic constants, 6 runs (20 atoms, 18 k-points): from 17 s to 47 s (both of those: 3 steps) on 16 vCPUs, summing to 2.4 min.", "r²SCAN single point for the elastic constants, 12 runs (20 atoms): from 7 s (18 k-points) to 20 s (90 k-points) on 4 vCPUs, summing to 2.6 min.", "Together these used 74 vCPU-minutes."]}}